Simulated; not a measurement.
{"formula": "ScTiCr4", "space_group": "I-4m2", "property": "magnetic ordering temperature, exchange couplings and magnons", "method": {"name": "r²SCAN linear response, with a classical Monte Carlo", "program": "The DFT code and UppASD 6.0.2"}, "notes": ["The spins are turned slightly, with all the electrons free to relax, and the energy is mapped on E = −Σ J e·e over pairs of unit vectors, so a positive J favours parallel spins.", "The response is on a k-mesh of 1,000 points, with 72 empty bands and a smearing of 0.1 eV.", "The model leaves out anisotropy, which can hold a collinear order against a small gain.", "The Curie–Weiss temperature is much rougher than an ordering temperature, and can have the wrong sign where couplings compete.", "A coupling's neighbours are the number of such pairs that an atom of its first site has, on average.", "The remaining notes are on the crystal's structure and ground state.", "r²SCAN puts the magnetic metals Cr, Fe and Co too low in energy beside many of their compounds, so one that has been made can seem unstable, most of all where that element is among its competing phases.", "r²SCAN can give a metal moments that are too large, or that the real one lacks, and can choose the wrong order."], "caution": "Some of these results are doubtful; see the notes after them.", "structure": {"cell": {"a": 5.288, "c": 6.672}, "sites": [["Sc", "2a", 0, 0, 0], ["Ti", "2c", 0, 0.5, 0.25], ["Cr", "8i", 0.2554, 0, 0.3826]], "relaxed_in": "r²SCAN", "starting_structure": "a calculated one from the Alexandria database"}, "values": {"neel_temperature_K": null, "mean_field_temperature_K": null, "curie_weiss_temperature_K": -2790, "model_keeps_the_order": false, "magnon_bandwidth_meV": null, "mean_spins_with_what_they_induce_μB": {"Cr": 1.72}, "chief_couplings": [{"pair": "Cr–Cr", "distance_Å": 2.47, "neighbours": 2, "spins": "opposed", "J_meV": -155.4}, {"pair": "Cr–Cr", "distance_Å": 2.54, "neighbours": 2, "spins": "opposed", "J_meV": -143.9}, {"pair": "Cr–Cr", "distance_Å": 2.59, "neighbours": 1, "spins": "parallel", "J_meV": -125.5}, {"pair": "Cr–Cr", "distance_Å": 2.7, "neighbours": 1, "spins": "parallel", "J_meV": -112.5}, {"pair": "Cr–Cr", "distance_Å": 4.45, "neighbours": 4, "spins": "opposed", "J_meV": 11.9}, {"pair": "Cr–Cr", "distance_Å": 5.01, "neighbours": 4, "spins": "parallel", "J_meV": 11.8}, {"pair": "Cr–Cr", "distance_Å": 5.01, "neighbours": 4, "spins": "parallel", "J_meV": -1.1}, {"pair": "Cr–Cr", "distance_Å": 5.23, "neighbours": 2, "spins": "opposed", "J_meV": 15.9}]}, "ground_state": {"method": "r²SCAN", "program": "dft", "energy_above_hull_meV_per_atom": 207, "magnetic_order": "antiferromagnetic"}, "notes_on_the_results": {"notes": ["With all its spins parallel, the crystal lies 63 meV per spin above this order in r²SCAN, which is far less than in the model. So its spins don't follow the model, and none of these values can be relied on.", "In this calculation it is a metal.", "All of one atom's couplings add up to: Cr +350 meV. In such a sum each counts as positive where it favours this order. The model fades them out between 7 and 14 Å, and each sum is of the faded ones, though the chief couplings are given whole. In the model, parallel spins lie 536 meV per spin above this order, with the structure held.", "Cooled in UppASD, the model ends in another collinear order, 22 meV per spin below this order. That gain is 11.0% of the cooled state's energy. In that state the Cr–Cr pairs at 2.54 Å that are opposed in this order have a mean cosine of 0.00, and the Cr–Cr pairs at 2.59 Å that are parallel in this order have a mean cosine of −1.00.", "In a classical Monte Carlo (UppASD) the cooled state orders at 569 K, against 1520 K in mean field. Since that state isn't the collinear order that was calculated, neither of its temperatures is given as a value. Couplings from small turns may not hold so far from the calculated order, so they suggest only that turning some spins would lower it.", "The remaining notes are on the crystal's structure and ground state.", "The crystal's relaxation began in space group F-43m with 6 atoms in the primitive cell, and didn't keep that symmetry."]}, "run_times": {"this_property": ["r²SCAN single point (6 atoms, 144 k-points, spin-polarised, light settings): 12 s on 4 vCPUs (Intel Xeon).", "r²SCAN single point with exchange couplings (6 atoms, 10×10×10 k-mesh, spin-polarised): 19 min on 16 vCPUs (AMD EPYC).", "UppASD, classical Heisenberg Monte Carlo temperature scan with the model's ground state (4 spins and 1,012 couplings per cell, supercells of some thousands of spins): 34 s on 16 vCPUs (Intel Xeon).", "Together these used 5.3 vCPU-hours."]}}